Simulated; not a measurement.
{"formula": "SrAl2O4", "space_group": "Ama2", "property": "spin–orbit splittings at the band edges", "method": {"name": "r²SCAN with spin–orbit coupling", "program": "dft", "known_error": "In our tests on 11 semiconductors with no atom heavier than tellurium, r²SCAN's split-off energies were typically 5% under the measured ones (in Carrier and Wei, arXiv:cond-mat/0403409), while its gaps are usually too narrow, and its spin splittings have had only one test against measurement (Sakano et al., arXiv:1205.3005)."}, "notes": ["The bands, and so the gap, were made self-consistent with spin–orbit coupling, with no atom moved.", "The remaining notes are on the crystal's structure and ground state.", "The gap in r²SCAN is typically 20 to 30% too narrow, by our tests."], "caution": "The crystal's structure or ground state is in some doubt; see the notes after the results.", "structure": {"cell": {"a": 8.49, "b": 8.859, "c": 5.127}, "sites": [["Sr", "4b", 0.25, 0.0043, 0], ["Al", "8c", 0.054, 0.1744, 0.4664], ["O", "4a", 0, 0, 0.3334], ["O", "4b", 0.25, 0.2033, 0.3744], ["O", "8c", 0.0449, 0.1774, 0.8085]], "relaxed_in": "r²SCAN", "starting_structure": "a calculated one from the Open Quantum Materials Database"}, "values": {"r²SCAN_gap_without_the_coupling_eV": 4.51, "r²SCAN_gap_with_the_coupling_eV": 4.51, "valence_top_at": "Γ", "conduction_bottom_at": "Γ", "valence_spin_splitting_meV": 0, "valence_spin_splitting_coefficient_α_eV_Å": "under 0.05", "conduction_spin_splitting_meV": 0, "conduction_spin_splitting_coefficient_α_eV_Å": "under 0.05"}, "measured": ["Measured on SrAl2O4 (P21): band gap 6.5 eV.", "Measured on SrAl2O4 (P21): optical gap 6.5 eV (onset of fundamental absorption in VUV spectra)."], "ground_state": {"method": "r²SCAN", "program": "dft", "energy_above_hull_meV_per_atom": 15, "magnetic_order": "none"}, "notes_on_the_results": {"notes": ["Without the coupling, neither edge is a threefold level that lies clear of the other bands, so no split-off energy is given.", "Spins at the valence edge: the band's two branches lie within 1 meV of each other. Near Γ they have no splitting that is linear in k, or one with a coefficient under 0.05 eV Å.", "Spins at the conduction edge: the band's two branches lie within 1 meV of each other. Near Γ they have no splitting that is linear in k, or one with a coefficient under 0.05 eV Å. The fit gives about 0.005, which is too small to be resolved here.", "The remaining notes are on the crystal's structure and ground state.", "The crystal lies 15 meV per atom above another structure of this formula, a measured one (COD 2002284) in space group P2_1."]}, "run_times": {"this_property": ["r²SCAN+SOC single point with band energies (14 atoms, 48 k-points, with a search for the band edges over many further k-points): 26 s on 16 vCPUs (AMD EPYC)."]}}